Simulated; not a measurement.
{"formula": "Bi2MnF8", "space_group": "C2/m", "property": "band gap", "method": {"name": "HSE06, without phonons or spin–orbit coupling, but for the values that name the coupling", "program": "dft", "known_error": "In our tests on 44 magnetic insulators of 3d metals, HSE06 missed the measured gap, mostly an edge of absorption, by 0.7 eV on average, and was usually too wide."}, "notes": ["Whether the gap is direct is judged in the zone of the magnetic cell, which is twice as large as the crystal's primitive cell and folds its bands.", "Excitations within a partly filled d shell can absorb light far below this gap.", "That is with the moments along c, and is only an estimate, since a magnet's band edges may be other states in the two methods.", "The remaining notes are on the crystal's structure and ground state.", "r²SCAN+U can choose the wrong magnetic order, or give one to a crystal that really has none."], "structure": {"cell": {"a": 13.727, "b": 3.931, "c": 5.352, "beta": 110.99}, "sites": [["Bi", "4i", 0.3364, 0, 0.3347], ["Mn", "2a", 0, 0, 0], ["F", "4i", 0.0939, 0, 0.4262], ["F", "4i", 0.1579, 0, 0.9565], ["F", "4i", 0.2879, 0, 0.6938], ["F", "4i", 0.4844, 0, 0.2219]], "relaxed_in": "r²SCAN+U (U = 1.7 eV on Mn)", "starting_structure": "a calculated one from the Alexandria database"}, "values": {"band_gap_eV": 5.08, "gap_type": "indirect, but nearly direct", "least_direct_gap_eV": 5.09, "band_gap_with_spin_orbit_eV": 4.42, "sizes_of_the_largest_moments_within_atomic_spheres_μB": {"Mn": 4.37}}, "ground_state": {"method": "r²SCAN+U", "program": "dft", "energy_above_hull_meV_per_atom": 44, "band_gap_eV": 4.15, "band_gap_with_spin_orbit_eV": 3.48, "magnetic_order": "antiferromagnetic"}, "notes_on_the_results": {"notes": ["The gap with spin–orbit coupling is HSE06's, less the 0.66 eV that the coupling takes from the gap in r²SCAN+U on this structure."]}, "run_times": {"this_property": ["HSE06 single point with band energies (22 atoms, 3×3×3 k-mesh, bands at 8 k-points, spin-polarised): 68 s on 16 vCPUs (AMD EPYC)."]}}